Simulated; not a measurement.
{"formula": "Y3As2P", "space_group": "Fddd", "property": "relaxed structure and formation energy", "method": {"name": "r²SCAN", "program": "dft", "known_error": "On compounds other than oxides and halides in our tests, it missed measured formation enthalpies by 0.06 eV per atom and volumes by 1.6% on average. Its competing phases and elements may have used any of our builds. Put on one zero, their energies agreed within 0.13 meV per atom in nine of ten, but about one magnetic run in fifty ended in another state."}, "notes": ["A learned potential took the relaxation's first steps, and DFT finished it. No distortion of lower symmetry was looked for, except any that an order of spins or orbitals brings, so the crystal may be unstable against one.", "The hull is built from a list of measured and predicted phases of these elements, in the same method. Most of those were relaxed by a learned potential and then loosely by DFT, which in a few left the potential's cell as it was.", "In our tests the cohesive energies of 22 transition metals missed by 0.4 eV per atom on average, and a compound carries its elements' errors in proportion.", "The states at the Fermi level are averaged over about 0.1 eV.", "A label such as Y1 counts that element's sites, in the structure's order.", "The formation energy is relative to hcp Y (ferromagnetic in r²SCAN, unlike the real metal; the moments lower that metal by about 40 meV per Y atom), black As (not its usual form) and black P (measured enthalpies usually start from red P or else from white P, which lies higher).", "Our list of phases has no other structure of this formula, so none was compared."], "structure": {"origin_choice": 2, "cell": {"a": 8.17, "b": 11.557, "c": 24.508}, "sites": [["Y", "16e", 0.3704, 0.125, 0.125], ["Y", "32h", 0.1228, 0.3728, 0.2093], ["As", "16g", 0.125, 0.125, 0.3753], ["As", "16g", 0.125, 0.125, 0.542], ["P", "16g", 0.125, 0.125, 0.0417]], "relaxed_in": "r²SCAN", "before_relaxation": {"source": "a calculated one from the Alexandria database", "space_group": "Fddd", "origin_choice": 2, "cell": {"a": 8.177, "b": 11.565, "c": 24.522}, "sites": [["Y", "16e", 0.3694, 0.125, 0.125], ["Y", "32h", 0.1224, 0.3725, 0.2095], ["As", "16g", 0.125, 0.125, 0.3754], ["As", "16g", 0.125, 0.125, 0.5422], ["P", "16g", 0.125, 0.125, 0.0417]]}}, "values": {"formation_energy_eV_per_atom": -1.832, "energy_above_hull_meV_per_atom": 3, "cohesive_energy_eV_per_atom": 5.41, "band_gap_eV": 0.0, "states_at_fermi_level_per_eV_per_atom": 0.07, "unenhanced_sommerfeld_coefficient_mJ_per_K2_per_mol_of_atoms": 0.17, "density_g_per_cm3": 5.14, "volume_Å3_per_atom": 24.11, "magnetic_order": "none", "dimensions_of_bonding": 3, "is_polar": false, "nearest_neighbours_Å": {"Y–P": 2.86, "Y–As": 2.89}, "neighbours": {"Y1": "2 P at 2.86 Å and 4 As (2 at 2.89 and 2 at 2.91 Å) [YP₂As₄ octahedron]", "Y2": "2 P at 2.86 Å and 4 As (1 at 2.89, 1 at 2.90 and 2 at 2.91 Å) [YP₂As₄ octahedron]", "As1": "6 Y (2 at 2.89, 2 at 2.90 and 2 at 2.91 Å)", "As2": "6 Y (2 at 2.89 and 4 at 2.91 Å)", "P": "6 Y at 2.86 Å"}, "lowest_mixture_of_other_formulas": [{"formula": "YAs", "space_group": "Fm-3m", "share_of_atoms": 0.667, "formation_energy_eV_per_atom": -1.816, "structure_is_from": "the Materials Project"}, {"formula": "YP", "space_group": "Fm-3m", "share_of_atoms": 0.333, "formation_energy_eV_per_atom": -1.872, "structure_is_from": "the Materials Project"}], "energy_above_that_mixture_meV_per_atom": 3}, "notes_on_the_results": {"notes": ["Through its 4 As and 2 P, each Y shares edges with 12 Y, and corners with 6 Y (Y–P/As–Y 179 to 180°).", "No lower state came from starting with parallel spins.", "It has no gap, as the valence and conduction bands overlap, by at least 0.55 eV."]}, "run_times": {"relaxation_and_ground_state": ["The learned potential PET-MAD, first guess at the structure, which DFT may not use (24 atoms): 8 s on 4 vCPUs (Intel Xeon).", "r²SCAN single point (24 atoms, 25 k-points, spin-polarised): 54 s on 4 vCPUs (Intel Xeon).", "r²SCAN single point, 4 runs (24 atoms): from 15 s to 26 s (both of those: 75 k-points, spin-polarised, light settings) on 16 vCPUs (Intel Xeon), summing to 82 s.", "r²SCAN relaxation (24 atoms, 96 k-points, 4 steps): 28 s on 16 vCPUs (Intel Xeon).", "r²SCAN single point with band energies, 2 runs (24 atoms, 96 k-points): 22 s (bands at 8 k-points) and 65 s (bands at 77 k-points) on 16 vCPUs (Intel Xeon).", "Together these used 57 vCPU-minutes."]}}